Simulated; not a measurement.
{"formula": "CoCuSn4", "space_group": "C2/c", "property": "magnetic ground state among collinear orders", "method": {"name": "r²SCAN", "program": "dft", "known_error": "On metals of V to Ni other than oxides and halides in our tests, it told rightly whether a magnet has a net moment or is an antiferromagnet in 82 of 96, made strong magnets' net moments 14% too large on average, and gave moments to 13 of 22 that have no magnetic order. Its competing phases and elements may have used any of our builds. Put on one zero, their energies agreed within 0.13 meV per atom in nine of ten, but about one magnetic run in fifty ended in another state."}, "notes": ["The moments are spins alone, and a site's is that within a sphere whose radius is about 0.4 of its atom's shortest bond.", "The values with spin–orbit coupling rest on a further run, with no atom moved and the spins started along c. All the others leave it out.", "r²SCAN puts the magnetic metals Cr, Fe and Co too low in energy beside many of their compounds, so one that has been made can seem unstable, most of all where that element is among its competing phases. r²SCAN puts grey tin, the reference for Sn, about 0.1 eV per atom too far below white tin, the metal (against the real difference in Mehl et al., arXiv:2010.07168). So a metal's formation energy can be about 0.1 eV too high for each Sn atom, as our fit to measured intermetallics also finds, with a wide scatter. That changes its energy above the hull only where elemental Sn is a competing phase.", "Plain r²SCAN's moments in the antiferromagnetic metals that we tested were about right where the measured ones are large, but 1 to 2 μB too high where those are about 2 μB or less. Plain r²SCAN also gives moments, small or large, to many metals that have no magnetic order."], "caution": "Some of these results are doubtful; see the notes after them.", "values": {"magnetic_order": "antiferromagnetic", "kind_of_order_is_decided_in_this_method": false, "net_moment_μB_per_formula_unit": 0.0, "site_moments_μB": {"Co": [0.62, -0.62]}, "with_spin_orbit": {"sizes_of_spin_moments_μB": {"Co": 0.61}}, "without_it_on_the_same_k_points": {"sizes_of_spin_moments_μB": {"Co": 0.61}}, "list_of_orders": [{"order": "parallel spins", "energy_meV_per_magnetic_atom": 0}, {"order": "the ground state's order (spins opposed in none of the Co–Co pairs at 2.80 Å, none at 6.67 Å, all at 7.26 Å and none at 7.29 Å)", "energy_meV_per_magnetic_atom": 0.6}, {"order": "spins opposed in none of the Co–Co pairs at 2.80 Å, all at 6.67 Å, half at 7.26 Å and all at 7.29 Å", "energy_meV_per_magnetic_atom": 3.8}, {"order": "spins opposed in half of the Co–Co pairs at 2.80 Å, none at 6.67 Å, none at 7.26 Å and half at 7.29 Å (0.4 μB on Co)", "energy_meV_per_magnetic_atom": 28}]}, "structure": {"cell": {"a": 8.533, "b": 14.033, "c": 5.481, "beta": 128.63}, "sites": [["Co", "4e", 0, 0.0204, 0.25], ["Cu", "4e", 0, 0.6916, 0.25], ["Sn", "8f", 0.1426, 0.1589, 0.1224], ["Sn", "8f", 0.1923, 0.4372, 0.1887]], "relaxed_in": "r²SCAN", "starting_structure": "a calculated one from the Alexandria database"}, "ground_state": {"method": "r²SCAN", "program": "dft", "energy_above_hull_meV_per_atom": 137}, "notes_on_the_results": {"notes": ["By their coarse meshes of k-points, the list's energies can be several meV off.", "Another structure of this formula, one from Alexandria in space group P4/mmm, lies 68 meV per atom below the crystal.", "The magnetic order is undecided, since the lowest states are too close to rank with confidence. One of them has a net moment of 0.5 μB per formula unit, and the values are for another. Spins are parallel out to 7.17 Å, and opposed in all of the Co–Co pairs at 7.26 Å and in none at 7.29 Å. The spins form alternating (010) layers, 7.0 Å apart.", "This is the lowest state found from ten collinear starts. The list's distances and energies, per Co, are from rougher runs with fewer k-points, on the structure relaxed from parallel spins. With the full k-points, and relaxed only where that promised a gain, this state lies 2.0 meV per Co below parallel spins. Relaxing this order promised next to no gain, so its structure is the one to which the parallel start relaxed. The list leaves out further states, from +31 up."]}}